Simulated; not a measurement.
{"fragment": "CH3C(O)2CHC(CH3)O", "formula": "C5H7O3", "face": "Co(0001)", "about": "Part of a network of reactions for the thermal atomic layer deposition of Co on itself. The slab was cut from the crystal at rev-vdW-DF2's lattice (a = 2.478, c = 4.003 Å), and is 6.0 Å thick, with its lowest 50% of atoms held. It's a magnet in rev-vdW-DF2, with up to 1.7 μB on an atom, and the learned potentials that proposed its structures take no spin. In rev-vdW-DF2's tests of this slab with Cl, CO and an adatom, a finer k-mesh than the energies' moved an energy of adsorption by up to 0.02 eV (1.2%), a wider cell (where the site was the same) by 0.01 eV (0.7%), and more held layers by 0.02 eV (0.9%), where the percentages are of those energies' mean size. r²SCAN+rVV10 makes the clean slab a stronger magnet than rev-vdW-DF2 does (1.80 μB an atom against 1.67), and can stand apart on it: counted from CH₄ and H₂, it puts a C atom 0.67 eV higher, against at most 0.13 on the pure metals without spin.", "method": "Plane-wave PAW DFT. rev-vdW-DF2 made the structures and vibrations, from starts that learned potentials proposed, and r²SCAN+rVV10, optB88-vdW and RPBE are single points on those structures. optB88-vdW is close kin to rev-vdW-DF2, so their agreement shows little, and RPBE has no dispersion, so it binds large fragments too weakly. A star marks what is adsorbed. Each fragment is alone in its cell on a clean face, where a film that grows is crowded and rough. Energies are electronic, with no zero-point energy unless they say so. The slab is Co64, with its lowest 32 atoms held, in a cell of 0.85 nm² by 25 Å, with a dipole correction. Its k-mesh is 2×2 shifted for structures and 3×3 shifted for energies, which are extrapolated from a Gaussian smearing of 0.2 eV. Each energy had a search for lower electronic states. rev-vdW-DF2's also tested for a magnet, and the other methods have spin only where it found one. Free molecules and solids were relaxed in rev-vdW-DF2 too, in cells and meshes of their own, and each method has one cutoff for them and the slab. Atoms count as bonded within 1.22 times the sum of their covalent radii plus 0.1 Å, and hollows of different stacking aren't told apart. Wavenumbers are with the slab held still, so by the reduced mass the stretch of a bond to one of its atoms is too low, by up to about half where that atom is much the lighter.", "search": "The learned potential PET-MAD relaxed 112 starts, which were made by docking it at random sites. It then tried 96 changes to the lowest. Another learned potential relaxed 144 more starts. DFT relaxed 5 of the proposed structures.", "known_errors": ["Against 9 binding energies of H, O and small molecules on Ru, Rh and Ir, derived from measurements, the mean absolute error was 0.33 eV (29% of the mean size) in rev-vdW-DF2, 0.49 (43%) in r²SCAN+rVV10, 0.33 (29%) in optB88-vdW and 0.29 (25%) in RPBE. In rev-vdW-DF2, all of them were too strong. RPBE's error is mostly that of NH₃ and two alkanes, which it binds too weakly or not at all. In rev-vdW-DF2, 7 differences between them of over 0.2 eV (0.61 on average) were 25% off, and 100% had the right sign. So rev-vdW-DF2 missed our pass mark (0.2 eV and 25%, with differences under 50% off and 85% right in sign). Trends between faces are barely tested. No measured case had a halogen, a precursor or a large ligand, or was on Mo or a compound.", "A random 75 early fragments were searched again, about three times as hard and from another seed. In rev-vdW-DF2 that found a state over 0.1 eV lower (3% of a mean formation energy) in 6 of them, by at most 0.8 eV. The larger ones among them had had about 50 to 65 starts on PET-MAD, where later ones have 112."], "first_starts_that_became_something_else_on_PET-MAD": {"acac* + O*": 41, "cyclo[C(CH3)(O)CH(C(CH3)(O))O]*": 4, "CH3C(CH)O* + CH3C(O)O*": 1, "CH3C(O)CHOC(CH3)O*": 1, "others": 1}, "formation_energy_eV": {"reaction": "5 CH4(g) + 3 H2O(g) → CH3C(O)2CHC(CH3)O* + 9.5 H2(g)", "rev-vdW-DF2": 4.53, "r²SCAN+rVV10": 4.35, "optB88-vdW": 4.37, "RPBE": 7.6, "range": "3.25 eV, 62% of their mean size (0.18 eV without RPBE)", "signs": "agree"}, "in_rev-vdW-DF2": {"bonded": "C to 1 Co (×3); O to 2 Co (×2); O to 3 Co", "bonds_to_the_slab_Å": {"C5–Co(s)": [2.03], "O6–Co(s)": [2.01, 2.05], "C7–Co(s)": [2.16], "C9–Co(s)": [2.3], "O14–Co(s)": [2.02, 2.07, 2.11], "O15–Co(s)": [1.94, 2.07]}, "own_bonds_Å": {"C1–C5": 1.5, "C5–O6": 1.36, "C5–C7": 1.45, "C7–C9": 1.56, "C9–C10": 1.52, "C9–O14": 1.48, "C9–O15": 1.42}, "bader_charge_e": -1.78, "bader_charges_e": {"C1": 0.03, "C5": 0.47, "O6": -1.05, "C7": -0.22, "C9": 0.87, "C10": 0.04, "O14": -1.02, "O15": -1.04}, "work_function_eV": {"clean": 5.21, "with_it": 4.27}, "d_band_centre_of_the_bonded_atoms_when_clean_eV": -1.39, "moment_of_the_cell_μB": {"clean": 106.89, "with_it": 107.1}, "largest_move_of_a_slab_atom_Å": 0.21, "wavenumbers_cm-1": "101 126 134 159 173 206 222 232 261 272 328 371 377 418 473 502 523 555 606 677 777 833 881 920 972 993 1032 1053 1113 1149 1224 1323 1342 1348 1406 1420 1424 1427 2907 2954 2967 2973 3022 3031 3038", "poses_and_their_eV_above_it_on_the_structures_mesh": [["C to 1 Co (×3); O to 2 Co (×2); O to 3 Co", 0.0], ["O to 3 Co (×2); O to 2 Co", 0.07], ["C to 1 Co (×3); O to 2 Co (×2); O to 3 Co", 0.1], ["O to 3 Co (×2); O to 2 Co", 0.17], ["C to 1 Co (×2); O to 2 Co (×3)", 0.41]], "structure_Å": "C1 0.00 0.00 2.99; H2 -0.98 -0.38 2.67; H3 0.22 -0.40 3.99; H4 -0.05 1.10 3.05; C5 1.08 -0.45 2.04; O6 1.03 -1.77 1.69; C7 2.30 0.31 1.88; H8 2.24 1.31 2.35; C9 3.72 -0.29 2.12; C10 4.07 -0.37 3.60; H11 5.09 -0.78 3.69; H12 4.05 0.64 4.05; H13 3.36 -1.02 4.11; O14 4.71 0.57 1.46; O15 3.79 -1.59 1.55; Co(s) 1.10 0.15 0.10; Co(s) -0.14 -2.12 0.10; Co(s) 2.36 -2.21 0.19; Co(s) 3.52 0.06 -0.15; Co(s) 6.08 0.00 0.08; Co(s) 4.79 2.18 0.09; Co(s) 4.87 -2.16 0.04"}, "run_times": ["a search for a fragment's poses with the learned potential PET-MAD (79 atoms): 543 s on 16 vCPUs (AMD EPYC).", "relaxations with a learned potential, and not DFT (79 atoms): 38 s on one shared H100.", "rev-vdW-DF2 relaxation of a slab, 6 runs (64 to 79 atoms): 82 to 873 s each on 16 vCPUs (AMD EPYC, Intel Xeon).", "rev-vdW-DF2 single point on a slab, with a search for lower electronic states, 4 runs (64 to 79 atoms): 125 to 638 s each on 16 vCPUs (AMD EPYC, Intel Xeon).", "r²SCAN+rVV10 single point on a slab, with a search for lower electronic states, 2 runs (64 to 79 atoms): 301 to 870 s each on 16 vCPUs (AMD EPYC, Intel Xeon).", "optB88-vdW single point on a slab, with a search for lower electronic states, 2 runs (64 to 79 atoms): 136 to 219 s each on 16 vCPUs (AMD EPYC).", "RPBE single point on a slab, with a search for lower electronic states, 2 runs (64 to 79 atoms): 103 to 140 s each on 16 vCPUs (AMD EPYC).", "rev-vdW-DF2 force constants of an adsorbate by finite differences in the DFT code, 3 runs (79 atoms): 689 to 2,803 s each on 16 vCPUs (AMD EPYC, Intel Xeon)."]}